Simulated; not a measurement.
{"formula": "FeNiCuGe2", "space_group": "Pmma", "property": "plasma frequency and Fermi velocity", "method": {"name": "r²SCAN", "program": "The DFT code and BoltzTraP2 26.3.1", "known_error": "In our tests on 28 metals, its plasma frequencies missed the measured ones by 13% in the median and were mostly too high, most of all in the magnets Fe and FeSn, at 1.7 and 2.6 times the measured."}, "notes": ["BoltzTraP2 interpolated the bands from 360 irreducible k-points. The sums over the Fermi surface are at 300 K, without spin–orbit coupling. The plasma frequency is Drude's, unscreened. All electrons are taken to have one mean free path λ, which isn't calculated. Correlations that make electrons heavier are left out.", "These are the figures of the magnetic order that is given, and can change much with that order.", "The remaining notes are on the crystal's structure and ground state.", "r²SCAN puts the magnetic metals Cr, Fe and Co too low in energy beside many of their compounds, so one that has been made can seem unstable, most of all where that element is among its competing phases.", "r²SCAN can give a metal moments that are too large, or that the real one lacks, and can choose the wrong order."], "structure": {"cell": {"a": 4.996, "b": 3.875, "c": 6.78}, "sites": [["Fe", "2a", 0, 0, 0], ["Ni", "2e", 0.25, 0, 0.3391], ["Cu", "2d", 0, 0.5, 0.5], ["Ge", "2e", 0.25, 0, 0.6882], ["Ge", "2f", 0.25, 0.5, 0.1283]], "relaxed_in": "r²SCAN", "starting_structure": "a calculated one, made by putting other elements into a structure from the Materials Project or the Crystallography Open Database and relaxing it with the learned potential PET-OMat"}, "values": {"plasma_frequency_eV": 2.44, "rms_fermi_velocity_1e5_m_per_s": 2.77, "resistivity_times_mean_free_path_1e-16_ohm_m2": 24.8, "lowest_plasma_frequency_eV": 2.1, "highest_plasma_frequency_eV": 2.99, "resistivity_times_mean_free_path_along_best_axis_1e-16_ohm_m2": 16.2, "resistivity_times_mean_free_path_along_worst_axis_1e-16_ohm_m2": 36.1}, "ground_state": {"method": "r²SCAN", "program": "dft", "energy_above_hull_meV_per_atom": 40, "magnetic_order": "antiferromagnetic"}, "notes_on_the_results": {"notes": ["The plasma frequency is 2.99 eV along a, 2.11 along c and 2.10 along b, with a root mean square of 2.44. On their own k-mesh, these sums have 0.39 states per eV and atom at the Fermi level.", "The resistivity times λ is 16.2 × 10⁻¹⁶ Ω m² along a, 31.4 along c and 36.1 along b, with a harmonic mean of 24.8."]}, "run_times": {"this_property": ["r²SCAN single point with band energies, 6 runs (20 atoms, 350 k-points, spin-polarised): from 42 s (bands at 180 k-points) to 2.0 min (bands at 320 k-points) on 16 vCPUs (AMD EPYC), summing to 7.5 min.", "BoltzTraP2, band interpolation and Boltzmann transport, 3 runs (20 atoms, 16 bands): from 4 s (60 irreducible k-points) to 5 s (360 irreducible k-points) on 4 vCPUs (AMD EPYC), summing to 13 s.", "Together these used 2.0 vCPU-hours."]}}